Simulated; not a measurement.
{"formula": "ScMnPd2", "space_group": "Fm-3m", "property": "magnetocrystalline anisotropy and orbital moments", "method": {"name": "r²SCAN with spin–orbit coupling, by second variation with a local stand-in for r²SCAN's exchange–correlation kernel in the spins' response", "program": "dft", "known_error": "We haven't tested its orbital moments against measurements."}, "notes": ["Orbital moments are means over a site's atoms, within atomic spheres, in second variation, and positive where parallel to the atom's spin.", "The finest k-mesh has 512 points, with 49 empty bands and a smearing of 0.1 eV.", "The remaining notes are on the crystal's structure and ground state.", "r²SCAN can give a metal moments that are too large, or that the real one lacks, and can choose the wrong order."], "structure": {"cell": {"a": 6.404}, "sites": [["Sc", "4a", 0, 0, 0], ["Mn", "4b", 0.5, 0.5, 0.5], ["Pd", "8c", 0.25, 0.25, 0.25]], "relaxed_in": "r²SCAN", "starting_structure": "a calculated one from the Alexandria database"}, "values": {"anisotropy_constant_MJ_per_m3": null, "spin_magnetisation_T": 0.8, "orbital_moments_μB": {"spins along a": {"Sc": 0.002, "Mn": 0.002, "Pd": 0.012}}}, "ground_state": {"method": "r²SCAN", "program": "dft", "energy_above_hull_meV_per_atom": 14, "magnetic_order": "ferromagnetic"}, "notes_on_the_results": {"notes": ["Spin–orbit coupling is added to the collinear state by second variation. In r²SCAN the spin moments within atomic spheres are Sc −0.05, Mn 4.24, Pd 0.14 μB.", "The crystal and its order are cubic, so to second order in the coupling no direction is favoured. The fourth-order constant that is left isn't calculated. In a metal it is usually some hundredths of a MJ/m³, but can be much more where an atom has a large orbital moment."]}, "run_times": {"this_property": ["r²SCAN single point with force-theorem magnetic anisotropy (4 atoms, 8×8×8 k-mesh, spin-polarised): 16 s on 4 vCPUs (AMD EPYC)."]}}